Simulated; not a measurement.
{"formula": "ZnV4(PO4)6", "space_group": "P-1", "property": "refractive index and optical absorption", "method": {"name": "r²SCAN+U by independent particles, moved to HSE06's gap, without excitons, local fields, phonons or spin–orbit coupling", "program": "dft", "known_error": "We have no test on magnets, and in our tests on 54 other crystals with direct gaps over 1.2 eV, it missed the refractive index measured below the gap by 3% on average."}, "notes": ["The onsets share the error of HSE06's gap. In our tests on seven magnetic oxides of Ti or V, HSE06's gap was 0.9 to 2.2 eV wider than the measured one.", "The remaining notes are on the crystal's structure and ground state.", "r²SCAN+U can choose the wrong magnetic order, or give one to a crystal that really has none.", "A U can give moments to a compound with one d electron that really has none, as it does the metal SrVO₃, and VO₂, whose ions really pair."], "caution": "Some of these results are doubtful; see the notes after them.", "structure": {"cell": {"a": 6.153, "b": 8.151, "c": 9.34, "alpha": 109.66, "beta": 105.72, "gamma": 101.8}, "sites": [["Zn", "1a", 0, 0, 0], ["V", "2i", 0.058, 0.7163, 0.5216], ["V", "2i", 0.3725, 0.4779, 0.1162], ["P", "2i", 0.1133, 0.6103, 0.8385], ["P", "2i", 0.2082, 0.1615, 0.7559], ["P", "2i", 0.3797, 0.2443, 0.3463], ["O", "2i", 0.0059, 0.1923, 0.6418], ["O", "2i", 0.0789, 0.5453, 0.6525], ["O", "2i", 0.0983, 0.5108, 0.1468], ["O", "2i", 0.1482, 0.8101, 0.9102], ["O", "2i", 0.1956, 0.9627, 0.6966], ["O", "2i", 0.2125, 0.2322, 0.9344], ["O", "2i", 0.2326, 0.2976, 0.4569], ["O", "2i", 0.2522, 0.0544, 0.2146], ["O", "2i", 0.3285, 0.5572, 0.9224], ["O", "2i", 0.3678, 0.7272, 0.5369], ["O", "2i", 0.4191, 0.3852, 0.2728], ["O", "2i", 0.4476, 0.2816, 0.762]], "relaxed_in": "r²SCAN+U (U = 1 eV on V)", "starting_structure": "a calculated one from the Materials Project"}, "values": {"refractive_index_at_long_wavelengths": 1.95, "electronic_permittivity": 3.82, "refractive_index_at_589_nm": 2.05, "refractive_index_at_589_nm_by_polarisation": {"at 23° from c": 1.96, "at 22° from b": 2.0, "at 15° from a": 2.17}, "birefringence_at_long_wavelengths": 0.158, "birefringence_at_589_nm": 0.207, "abbe_number": 10, "onset_of_direct_absorption_at_1_per_μm_eV": 2.81, "onset_above_band_gap_eV": 0.08, "onset_of_direct_absorption_at_10_per_μm_eV": 3.06, "direct_absorption_at_589_nm_per_μm": 0, "efficiency_of_an_ideal_solar_cell_0.5_μm_thick_by_direct_absorption_percent": 6.5}, "ground_state": {"method": "r²SCAN+U", "program": "dft", "energy_above_hull_meV_per_atom": 34, "magnetic_order": "antiferromagnetic"}, "notes_on_the_results": {"notes": ["Every transition is moved up by 1.62 eV, which makes the least direct gap 2.81 eV, as in HSE06. The band gap in HSE06 is 2.73 eV, and without phonons nothing is absorbed between the two.", "The transition across r²SCAN+U's least direct gap is weak: its Kane energy 2|p|²/m is 0.04 eV, as a mean over polarisations. That is summed over the 2 transitions within about 0.03 eV of the lowest. No transition at that point up to 3.0 eV higher has a mean Kane energy of 1 eV.", "Some polarisation reaches 1 per μm at 2.81 eV, and at 3.03 eV all of them do, a spread of 0.21 eV. The first polarisation lies at 11° from a and the last at 45° from b, 83° apart.", "Up to 10 eV, the mean ε₂, smoothed by 0.1 eV, has peaks of 1.1 at 3.0 eV and 3.0 at 5.1 eV.", "Sunlight (AM1.5G) offers 3.7 mA/cm² above the band gap of 2.73 eV, of which a film 500 nm thick on a mirror, with no reflection at its front, absorbs 2.9 by direct transitions. With only the radiative loss of a perfect absorber with that gap, a film's efficiency would be 6.5%. That is as uncertain as the absorption near the edge.", "The shift exceeds the gap that it corrects, so the strength of the absorption near the edge is uncertain. Where that absorption is strong, the index is uncertain too, even at long wavelengths. In a magnet one shift for all transitions is crude, and those within an ion's own shell, which colour many such crystals, are missing."]}, "run_times": {"this_property": ["HSE06 single point with band energies (70 atoms, 6 k-points, bands at 6 k-points, spin-polarised): 93 s on 32 vCPUs (Intel Xeon).", "r²SCAN+U single point with independent-particle optics (70 atoms, 48 k-points, 24-point k-mesh for the optics, 462 bands, k·p interpolation between the k-points, spin-polarised): 4.8 min on 16 vCPUs (AMD EPYC).", "r²SCAN+U single point with independent-particle optics (70 atoms, 48 k-points, 1 k-point for the optics, 126 empty bands, spin-polarised): 6.0 min on 16 vCPUs (AMD EPYC).", "Together these used 3.7 vCPU-hours."]}}